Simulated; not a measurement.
{"formula": "GdSbO2Br2", "space_group": "P4mm", "property": "electric field gradients and quadrupole couplings", "method": {"name": "r²SCAN+rVV10", "program": "dft", "known_error": "In our tests on 74 crystals, none a known magnet or with a U, 83 quadrupole couplings lay typically 10% from the measured ones, but small ones can be far off, and in four salts with nearly degenerate d orbitals Fe's Mössbauer splittings were mostly 1.6 to 3 times too large."}, "notes": ["The gradients are for atoms at rest. Vzz is the tensor's principal value of largest size. A coupling is the size of eQVzz/h, for the isotope's tabulated quadrupole moment Q (Stone, IAEA, INDC(NDS)-0833, 2021). A site's number counts its element's sites in the structure's order.", "Spin–orbit coupling is left out, which can move the gradients at and beside Gd and Sb. In our tests it moved some heavy elements' by next to nothing, and Bi's in Bi₂Se₃ by over half.", "The gradient at Gd is less sure than the known error says: in our tests on three metals, Gd's was 0.4 to 1.6 times the measured one.", "The gradients are those of the magnetic state, whose order, uneven filling of the orbitals or slight distortion can give a site a gradient or an asymmetry that the structure's symmetry forbids. Where it makes a site's atoms differ, the largest is given. An NQR line leaves out the hyperfine field of that order, which would split it.", "The remaining notes are on the crystal's structure and ground state.", "The gap in r²SCAN+rVV10 is typically 20 to 30% too narrow, by our tests.", "r²SCAN+rVV10 can choose the wrong magnetic order, or give one to a crystal that really has none."], "caution": "Some of these results are doubtful; see the notes after them.", "values": {"sites": {"Gd": {"Vzz_1e21_V_per_m2": 9.57, "asymmetry": 0.0, "isotope": "155Gd", "quadrupole_coupling_size_MHz": 294, "highest_NQR_line_MHz": 147}, "Sb": {"Vzz_1e21_V_per_m2": -9.83, "asymmetry": 0.0, "isotope": "121Sb", "quadrupole_coupling_size_MHz": 129, "highest_NQR_line_MHz": 38.7}, "O": {"Vzz_1e21_V_per_m2": 5.3, "asymmetry": 0.89, "isotope": "17O", "quadrupole_coupling_size_MHz": 3.28, "highest_NQR_line_MHz": 0.883}, "Br1": {"Vzz_1e21_V_per_m2": 0.51, "asymmetry": 0.0, "Vzz_axis": "along c", "isotope": "79Br", "quadrupole_coupling_size_MHz": 3.79, "highest_NQR_line_MHz": 1.89}, "Br2": {"Vzz_1e21_V_per_m2": -8.94, "asymmetry": 0.0, "Vzz_axis": "along c", "isotope": "79Br", "quadrupole_coupling_size_MHz": 66.8, "highest_NQR_line_MHz": 33.4}}}, "structure": {"cell": {"a": 3.846, "c": 7.946}, "sites": [["Gd", "1a", 0, 0, 0], ["Sb", "1b", 0.5, 0.5, 0.2985], ["O", "2c", 0.5, 0, 0.1556], ["Br", "1a", 0, 0, 0.5065], ["Br", "1b", 0.5, 0.5, 0.815]], "relaxed_in": "r²SCAN+rVV10", "starting_structure": "a calculated one, made by putting other elements into a structure from the Materials Project or the Crystallography Open Database and relaxing it with the learned potential PET-OMat"}, "ground_state": {"method": "r²SCAN+rVV10", "program": "dft", "energy_above_hull_meV_per_atom": 24, "magnetic_order": "antiferromagnetic"}, "notes_on_the_results": {"notes": ["By Löwdin's projections, Br1's p orbital along the axis of Vzz holds 1.83 electrons, and the two across it 1.82 each on average; Br2's p orbital along the axis of Vzz holds 1.83 electrons, and the two across it 1.77 each on average. These counts move charge from anions to cations, so they compare only between sites with like neighbours, and to about 0.03 electron. In our tests an imbalance of under 0.2 electron followed the gradient poorly.", "Where the asymmetry is near 1, Vzz's sign and axis say little.", "The remaining notes are on the crystal's structure and ground state.", "The crystal's relaxation moved far from the starting structure."]}, "run_times": {"this_property": ["r²SCAN+rVV10 single point with electric field gradients (12 atoms, 150 k-points, spin-polarised): 2.1 min on 4 vCPUs (Intel Xeon).", "r²SCAN+rVV10 single point (12 atoms, 150 k-points, spin-polarised): 2.2 min on 4 vCPUs (Intel Xeon).", "Together these used 17 vCPU-minutes."]}}